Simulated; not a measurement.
{"formula": "Sc8Si3AsTe4", "space_group": "R-3m", "property": "orbital make-up of the electronic states", "method": {"name": "r²SCAN, with Löwdin's projections of the states", "program": "our DFT code", "known_error": "In our tests on 61 crystals, our DFT code and VASP agreed within 0.05 eV on a centre and 1 point on a share nine times in ten, but another choice of orbitals often changes a share by 10 to 60% of itself, and typically moves a centre by 0.1 eV, or by 0.3 for an early metal's d and 0.7 for a metal's p."}, "notes": ["Our DFT code projects the states on free atoms' orbitals, made orthogonal by Löwdin's method, and our own script averages over energy, so counts and shares are approximate.", "A shell's centre is the mean energy of the middle 80% of its filled states, over all its element's atoms, and its marks are the means around their 10% and 90% points. Its count includes its share of the bonds, so a formally empty shell has one too.", "Energies are from the Fermi level, and states are counted down to −17 eV. A shell may have gaps between its marks, so its centre is a mean and needn't be a level. Weight in a distant band can pull a mark far out, and the centre too.", "Densities of states are of both spins, and are converged to about 5%, except beside narrow peaks and in dips. Those at the Fermi level are averaged over about 0.1 eV, so beside a steep edge they take in its tail.", "The rest of the states lies in shells that aren't named, such as most elements' outer s, or in no orbital, as between the atoms. Most metals' empty p shells aren't projected on, so their neighbours' counts and shares take in part of that weight.", "The d shell of Sc is wide enough to take in part of the neighbours' states, so its weight in the filled states and at the Fermi level can be too high.", "These states are calculated without spin–orbit coupling, which would split Te 5p."], "structure": {"cell": {"a": 7.992, "c": 20.036}, "sites": [["Sc", "6c", 0, 0, 0.2391], ["Sc", "18h", 0.1647, 0.8353, 0.0949], ["Si", "9d", 0.5, 0, 0.5], ["As", "3b", 0, 0, 0.5], ["Te", "3a", 0, 0, 0], ["Te", "9e", 0.5, 0, 0]], "relaxed_in": "r²SCAN", "starting_structure": "a calculated one from the Alexandria database"}, "values": {"filled_shells": {"Sc 3d": {"electrons_per_atom": 1.8, "centre_eV": -2.46, "lower_mark_eV": null, "upper_mark_eV": -0.8}, "Si 3p": {"electrons_per_atom": 3.4, "centre_eV": -1.91, "lower_mark_eV": -4.0, "upper_mark_eV": -1.1}, "As 4s": {"electrons_per_atom": 1.6, "centre_eV": -11.21, "lower_mark_eV": -11.3, "upper_mark_eV": -10.4}, "As 4p": {"electrons_per_atom": 4.1, "centre_eV": -3.08, "lower_mark_eV": -4.6, "upper_mark_eV": -1.9}, "Te 5s": {"electrons_per_atom": 1.7, "centre_eV": -12.09, "lower_mark_eV": -12.6, "upper_mark_eV": -10.9}, "Te 5p": {"electrons_per_atom": 4.7, "centre_eV": -3.7, "lower_mark_eV": -5.1, "upper_mark_eV": -2.1}}, "states_at_the_fermi_level_per_eV_per_atom": 0.21, "mean_states_per_eV_per_atom_in_ranges_from_the_fermi_level": {"−1.5 to 0 eV": 0.4, "−0.3 to 0 eV": 0.17, "0 to 0.3 eV": 0.29, "0 to 1.5 eV": 0.6}, "shares_at_the_fermi_level_percent": {"Sc 3d": 79, "Si 3p": 7, "Te 5p": 7, "As 4p": 1, "the rest": 6}, "states_at_the_fermi_level_per_eV_per_atom_of_its_element": {"Sc 3d": 0.34, "Si 3p": 0.082, "As 4s": 0.001, "As 4p": 0.033, "Te 5s": 0.001, "Te 5p": 0.056}}, "ground_state": {"method": "r²SCAN", "program": "our DFT code", "energy_above_hull_meV_per_atom": 25, "magnetic_order": "none"}, "notes_on_the_results": {"notes": ["Part of Sc 3d lies far down, among the s bands, which pull its lower mark down to −6.5 eV, so that isn't given as a value.", "Within 1.5 eV of the Fermi level the density of states, per eV and atom and averaged over about 0.1 eV, is highest (1.19) at the upper end of that range. Within 1.5 eV of the Fermi level it is lowest (0.100) at −0.40 eV."]}, "run_times": {"this_property": ["Our DFT code, r²SCAN single point with density of states (16 atoms, 6×6×6 k-mesh, 10×10×10 k-mesh for the density of states): 40 s on 16 vCPUs (AMD EPYC)."]}}